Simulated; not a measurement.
{"material": "amorphous Ga₀.₉Ta₀.₁O₁.₆ on 4H-SiC", "family": "amorphous insulators on GaN and silicon carbide", "design": {"channel": "4H-SiC", "host": "Ga", "guest": "Ta", "share": 0.1, "nitrogen": 0}, "what": "one periodic stack of amorphous Ga₀.₉Ta₀.₁O₁.₆ and 4H-SiC(0001), with two interfaces", "formula": "Ga38Ta4C120H24O79Si120", "method": "Quenched from the melt with the learned potential PET-MAD, and partly relaxed in r²SCAN with the channel's inner planes held. The barriers use this stack's line-up, HSE06 edges for the channel, and dielectric-dependent PBE0 edges for the vibrating glass. The channel is two mirrored halves, whose backs are capped with hydrogen and face each other across a gap.", "check_against_measurements": {"summary": "Barriers for holes were compared with 18 photoemission values from three groups, mostly of simple oxides on GaN. A change of insulator within one group's values was 0.63 eV off, against 1.03 eV for predicting no change, but among the metal oxides alone it was hardly better than predicting no change. Barriers for electrons failed the same check (1.6 eV off, no better than no change), and oxynitrides, the interface's own dipole and the other properties are unchecked.", "properties": {"barrier for holes": {"bar": "missed, with an error in a change of 0.63 eV, where 0.5 was allowed and predicting no change gives 1.03", "least_change_taken_as_resolved": "0.65 eV"}}, "failed": {"barrier for electrons": "an error in a change of 1.63 eV, against a bar of 0.50 and 1.60 for predicting no change"}}, "known_limit": "Against 12 measured cases on GaN and SiC, ten of this method's conduction edges were within about 0.8 eV, as often high as low. MgO's was about 3 eV too low, and that of an oxide of Al and Ti 1.5 eV too high. So a change in the barrier for electrons between insulators was no better than predicting none.", "caveats": ["By our own rule, a cell is partly crystallised if its cations' strongest Bragg peak is over half a perfect crystal's. Glassy ones have 0.15 to 0.4 of it, and some lie between.", "The hybrid's gaps of these glasses can miss those of real films by about 2 eV either way. Silica's is 9.9 eV against a measured 8.9 (Afanas'ev and Stesmans, 2000), and MgO's barriers on GaN are 2.3 eV for holes and 0.1 for electrons, against a measured 1.2 and 2.8 (Supardan and colleagues, 2019)."], "quench_ps": 13.8, "partly_crystallised": false, "strongest_bragg_peak_of_the_cations": 0.364, "barriers_ev": {"electrons": -0.712, "holes": 2.575}, "r2scan_gap_at_one_k_point_ev": 1.903, "largest_force_left_ev_angstrom": 0.572, "structure_from_learned_potential": {"lattice_angstrom": [[9.228, 5.328, 0.0], [-9.228, 5.328, 0.0], [0.0, 0.0, 44.661]], "sites_fractional": [["Si", 0.0032, 0.5092, 0.6142], ["Si", 0.1689, 0.8376, 0.6123], ["Si", 0.0026, 0.0045, 0.6129], ["Si", 0.1696, 0.3393, 0.6152], ["Si", 0.3358, 0.671, 0.614], ["Si", 0.3352, 0.1708, 0.6136], ["Si", 0.5019, 0.5048, 0.6126], ["Si", 0.6715, 0.8405, 0.6139], ["Si", 0.5053, 0.008, 0.6142], ["Si", 0.6679, 0.3399, 0.6139], ["Si", 0.8348, 0.6708, 0.6127], ["Si", 0.8384, 0.1728, 0.6144], ["C", 0.1699, 0.6713, 0.5992], ["C", 0.3366, 0.0046, 0.5996], ["C", 0.1689, 0.1721, 0.6001], ["C", 0.3346, 0.503, 0.5996], ["C", 0.5031, 0.8389, 0.6004], ["C", 0.5009, 0.3369, 0.5993], ["C", 0.6686, 0.6715, 0.5994], ["C", 0.8371, 0.0059, 0.5992], ["C", 0.6716, 0.1739, 0.6], ["C", 0.8348, 0.5041, 0.5995], ["C", 0.0011, 0.8368, 0.5989], ["C", 0.0039, 0.3403, 0.6009], ["Si", 0.1672, 0.6672, 0.5572], ["Si", 0.3341, 0.0007, 0.5574], ["Si", 0.167, 0.1679, 0.5575], ["Si", 0.3331, 0.5, 0.5574], ["Si", 0.5005, 0.8344, 0.5578], ["Si", 0.4999, 0.3336, 0.5572], ["Si", 0.6669, 0.6676, 0.5572], ["Si", 0.8338, 0.001, 0.5573], ["Si", 0.6677, 0.168, 0.5576], ["Si", 0.8334, 0.5003, 0.5573], ["Si", 0.9998, 0.8337, 0.5569], ["Si", 0.0007, 0.3345, 0.5579], ["C", 0.1667, 0.5, 0.5432], ["C", 0.3333, 0.8333, 0.5432], ["C", 0.1667, 1.0, 0.5432], ["C", 0.3333, 0.3333, 0.5432], ["C", 0.5, 0.6667, 0.5432], ["C", 0.5, 0.1667, 0.5432], ["C", 0.6667, 0.5, 0.5432], ["C", 0.8333, 0.8333, 0.5432], ["C", 0.6667, 1.0, 0.5432], ["C", 0.8333, 0.3333, 0.5432], ["C", 0.0, 0.6667, 0.5432], ["C", 0.0, 0.1667, 0.5432], ["Si", 0.1667, 0.5, 0.5008], ["Si", 0.3333, 0.8333, 0.5008], ["Si", 0.1667, 1.0, 0.5008], ["Si", 0.3333, 0.3333, 0.5008], ["Si", 0.5, 0.6667, 0.5008], ["Si", 0.5, 0.1667, 0.5008], ["Si", 0.6667, 0.5, 0.5008], ["Si", 0.8333, 0.8333, 0.5008], ["Si", 0.6667, 1.0, 0.5008], ["Si", 0.8333, 0.3333, 0.5008], ["Si", 0.0, 0.6667, 0.5008], ["Si", 0.0, 0.1667, 0.5008], ["C", 0.1667, 0.6667, 0.4867], ["C", 0.3333, 0.0, 0.4867], ["C", 0.1667, 0.1667, 0.4867], ["C", 0.3333, 0.5, 0.4867], ["C", 0.5, 0.8333, 0.4867], ["C", 0.5, 0.3333, 0.4867], ["C", 0.6667, 0.6667, 0.4867], ["C", 0.8333, 0.0, 0.4867], ["C", 0.6667, 0.1667, 0.4867], ["C", 0.8333, 0.5, 0.4867], ["C", 0.0, 0.8333, 0.4867], ["C", 0.0, 0.3333, 0.4867], ["Si", 0.1667, 0.6667, 0.4445], ["Si", 0.3333, 0.0, 0.4445], ["Si", 0.1667, 0.1667, 0.4445], ["Si", 0.3333, 0.5, 0.4445], ["Si", 0.5, 0.8333, 0.4445], ["Si", 0.5, 0.3333, 0.4445], ["Si", 0.6667, 0.6667, 0.4445], ["Si", 0.8333, 0.0, 0.4445], ["Si", 0.6667, 0.1667, 0.4445], ["Si", 0.8333, 0.5, 0.4445], ["Si", 0.0, 0.8333, 0.4445], ["Si", 0.0, 0.3333, 0.4445], ["C", 1.0, 0.5, 0.4305], ["C", 0.1667, 0.8333, 0.4305], ["C", 0.0, 0.0, 0.4305], ["C", 0.1667, 0.3333, 0.4305], ["C", 0.3333, 0.6667, 0.4305], ["C", 0.3333, 0.1667, 0.4305], ["C", 0.5, 0.5, 0.4305], ["C", 0.6667, 0.8333, 0.4305], ["C", 0.5, 1.0, 0.4305], ["C", 0.6667, 0.3333, 0.4305], ["C", 0.8333, 0.6667, 0.4305], ["C", 0.8333, 0.1667, 0.4305], ["Si", 1.0, 0.5, 0.3881], ["Si", 0.1667, 0.8333, 0.3881], ["Si", 0.0, 0.0, 0.3881], ["Si", 0.1667, 0.3333, 0.3881], ["Si", 0.3333, 0.6667, 0.3881], ["Si", 0.3333, 0.1667, 0.3881], ["Si", 0.5, 0.5, 0.3881], ["Si", 0.6667, 0.8333, 0.3881], ["Si", 0.5, 1.0, 0.3881], ["Si", 0.6667, 0.3333, 0.3881], ["Si", 0.8333, 0.6667, 0.3881], ["Si", 0.8333, 0.1667, 0.3881], ["C", 0.1667, 0.6667, 0.374], ["C", 0.3333, 0.0, 0.374], ["C", 0.1667, 0.1667, 0.374], ["C", 0.3333, 0.5, 0.374], ["C", 0.5, 0.8333, 0.374], ["C", 0.5, 0.3333, 0.374], ["C", 0.6667, 0.6667, 0.374], ["C", 0.8333, 0.0, 0.374], ["C", 0.6667, 0.1667, 0.374], ["C", 0.8333, 0.5, 0.374], ["C", 0.0, 0.8333, 0.374], ["C", 0.0, 0.3333, 0.374], ["H", 0.1667, 0.6667, 0.35], ["H", 0.3333, 0.0, 0.35], ["H", 0.1667, 0.1667, 0.35], ["H", 0.3333, 0.5, 0.35], ["H", 0.5, 0.8333, 0.35], ["H", 0.5, 0.3333, 0.35], ["H", 0.6667, 0.6667, 0.35], ["H", 0.8333, 0.0, 0.35], ["H", 0.6667, 0.1667, 0.35], ["H", 0.8333, 0.5, 0.35], ["H", 0.0, 0.8333, 0.35], ["H", 0.0, 0.3333, 0.35], ["Si", 0.9978, 0.4978, 0.0001], ["Si", 0.1663, 0.8272, 0.9991], ["Si", 0.9958, 0.9968, 0.0], ["Si", 0.1629, 0.3268, 0.9982], ["Si", 0.3318, 0.6648, 0.0002], ["Si", 0.3304, 0.1629, 0.0009], ["Si", 0.4959, 0.4985, 0.0005], ["Si", 0.6648, 0.8296, 0.9991], ["Si", 0.5003, 0.0008, 0.0005], ["Si", 0.6604, 0.3291, 0.9987], ["Si", 0.8319, 0.6627, 0.0003], ["Si", 0.8301, 0.1623, 0.999], ["C", 0.1654, 0.6635, 0.0144], ["C", 0.3306, 0.996, 0.0139], ["C", 0.1632, 0.1632, 0.0139], ["C", 0.328, 0.4958, 0.0136], ["C", 0.4999, 0.8322, 0.0136], ["C", 0.4963, 0.3321, 0.0144], ["C", 0.6648, 0.6639, 0.0137], ["C", 0.8293, 0.9956, 0.0142], ["C", 0.666, 0.1658, 0.0138], ["C", 0.8297, 0.4958, 0.0137], ["C", 0.0003, 0.8309, 0.0133], ["C", 0.999, 0.3304, 0.0127], ["Si", 0.1665, 0.6662, 0.0564], ["Si", 0.3325, 0.999, 0.0563], ["Si", 0.1659, 0.1664, 0.0562], ["Si", 0.3317, 0.4987, 0.0561], ["Si", 0.5005, 0.8335, 0.0561], ["Si", 0.4997, 0.3335, 0.0563], ["Si", 0.6664, 0.6662, 0.0562], ["Si", 0.8321, 0.9991, 0.0562], ["Si", 0.6668, 0.1667, 0.056], ["Si", 0.8324, 0.499, 0.0561], ["Si", 0.0005, 0.8331, 0.056], ["Si", 0.0002, 0.3329, 0.0557], ["C", 0.1667, 0.5, 0.0703], ["C", 0.3333, 0.8333, 0.0703], ["C", 0.1667, 1.0, 0.0703], ["C", 0.3333, 0.3333, 0.0703], ["C", 0.5, 0.6667, 0.0703], ["C", 0.5, 0.1667, 0.0703], ["C", 0.6667, 0.5, 0.0703], ["C", 0.8333, 0.8333, 0.0703], ["C", 0.6667, 1.0, 0.0703], ["C", 0.8333, 0.3333, 0.0703], ["C", 0.0, 0.6667, 0.0703], ["C", 0.0, 0.1667, 0.0703], ["Si", 0.1667, 0.5, 0.1128], ["Si", 0.3333, 0.8333, 0.1128], ["Si", 0.1667, 1.0, 0.1128], ["Si", 0.3333, 0.3333, 0.1128], ["Si", 0.5, 0.6667, 0.1128], ["Si", 0.5, 0.1667, 0.1128], ["Si", 0.6667, 0.5, 0.1128], ["Si", 0.8333, 0.8333, 0.1128], ["Si", 0.6667, 1.0, 0.1128], ["Si", 0.8333, 0.3333, 0.1128], ["Si", 0.0, 0.6667, 0.1128], ["Si", 0.0, 0.1667, 0.1128], ["C", 0.1667, 0.6667, 0.1269], ["C", 0.3333, 0.0, 0.1269], ["C", 0.1667, 0.1667, 0.1269], ["C", 0.3333, 0.5, 0.1269], ["C", 0.5, 0.8333, 0.1269], ["C", 0.5, 0.3333, 0.1269], ["C", 0.6667, 0.6667, 0.1269], ["C", 0.8333, 0.0, 0.1269], ["C", 0.6667, 0.1667, 0.1269], ["C", 0.8333, 0.5, 0.1269], ["C", 0.0, 0.8333, 0.1269], ["C", 0.0, 0.3333, 0.1269], ["Si", 0.1667, 0.6667, 0.1691], ["Si", 0.3333, 0.0, 0.1691], ["Si", 0.1667, 0.1667, 0.1691], ["Si", 0.3333, 0.5, 0.1691], ["Si", 0.5, 0.8333, 0.1691], ["Si", 0.5, 0.3333, 0.1691], ["Si", 0.6667, 0.6667, 0.1691], ["Si", 0.8333, 0.0, 0.1691], ["Si", 0.6667, 0.1667, 0.1691], ["Si", 0.8333, 0.5, 0.1691], ["Si", 0.0, 0.8333, 0.1691], ["Si", 0.0, 0.3333, 0.1691], ["C", 1.0, 0.5, 0.1831], ["C", 0.1667, 0.8333, 0.1831], ["C", 0.0, 0.0, 0.1831], ["C", 0.1667, 0.3333, 0.1831], ["C", 0.3333, 0.6667, 0.1831], ["C", 0.3333, 0.1667, 0.1831], ["C", 0.5, 0.5, 0.1831], ["C", 0.6667, 0.8333, 0.1831], ["C", 0.5, 1.0, 0.1831], ["C", 0.6667, 0.3333, 0.1831], ["C", 0.8333, 0.6667, 0.1831], ["C", 0.8333, 0.1667, 0.1831], ["Si", 1.0, 0.5, 0.2255], ["Si", 0.1667, 0.8333, 0.2255], ["Si", 0.0, 0.0, 0.2255], ["Si", 0.1667, 0.3333, 0.2255], ["Si", 0.3333, 0.6667, 0.2255], ["Si", 0.3333, 0.1667, 0.2255], ["Si", 0.5, 0.5, 0.2255], ["Si", 0.6667, 0.8333, 0.2255], ["Si", 0.5, 1.0, 0.2255], ["Si", 0.6667, 0.3333, 0.2255], ["Si", 0.8333, 0.6667, 0.2255], ["Si", 0.8333, 0.1667, 0.2255], ["C", 0.1667, 0.6667, 0.2396], ["C", 0.3333, 0.0, 0.2396], ["C", 0.1667, 0.1667, 0.2396], ["C", 0.3333, 0.5, 0.2396], ["C", 0.5, 0.8333, 0.2396], ["C", 0.5, 0.3333, 0.2396], ["C", 0.6667, 0.6667, 0.2396], ["C", 0.8333, 0.0, 0.2396], ["C", 0.6667, 0.1667, 0.2396], ["C", 0.8333, 0.5, 0.2396], ["C", 0.0, 0.8333, 0.2396], ["C", 0.0, 0.3333, 0.2396], ["H", 0.1667, 0.6667, 0.2636], ["H", 0.3333, 0.0, 0.2636], ["H", 0.1667, 0.1667, 0.2636], ["H", 0.3333, 0.5, 0.2636], ["H", 0.5, 0.8333, 0.2636], ["H", 0.5, 0.3333, 0.2636], ["H", 0.6667, 0.6667, 0.2636], ["H", 0.8333, 0.0, 0.2636], ["H", 0.6667, 0.1667, 0.2636], ["H", 0.8333, 0.5, 0.2636], ["H", 0.0, 0.8333, 0.2636], ["H", 0.0, 0.3333, 0.2636], ["O", 0.8315, 0.6699, 0.6499], ["Ta", 0.0346, 0.6871, 0.6789], ["O", 0.8633, 0.3889, 0.8625], ["O", 0.4177, 0.4618, 0.8219], ["O", 0.8326, 0.1566, 0.9631], ["O", 0.6459, 0.6484, 0.914], ["Ga", 0.5724, 0.7444, 0.7148], ["O", 0.2374, 0.8641, 0.7989], ["O", 0.8789, 0.9662, 0.9109], ["O", 0.9801, 0.9939, 0.9635], ["Ga", 0.8152, 0.3418, 0.7118], ["O", 0.6394, 0.3191, 0.9631], ["Ga", 0.5559, 0.9325, 0.7723], ["O", 0.207, 0.0112, 0.7543], ["O", 0.6577, 0.1765, 0.6975], ["Ga", 0.3406, 0.5142, 0.6693], ["Ga", 0.1778, 0.0323, 0.6773], ["O", 0.6884, 0.8562, 0.6501], ["Ga", 0.978, 0.8996, 0.8845], ["Ga", 0.8265, 0.9007, 0.769], ["Ga", 0.2369, 0.446, 0.8235], ["O", 0.187, 0.7211, 0.7025], ["O", 0.3366, 0.1654, 0.8096], ["O", 0.333, 0.6605, 0.6501], ["O", 0.1606, 0.0222, 0.8648], ["O", 0.0073, 0.5376, 0.6504], ["O", 0.1764, 0.3486, 0.6527], ["O", 0.7028, 0.6969, 0.6978], ["O", 0.5349, 0.735, 0.8589], ["Ga", 0.5172, 0.5793, 0.8783], ["O", 0.2161, 0.5753, 0.797], ["O", 0.9981, 0.5133, 0.9637], ["O", 0.3353, 0.167, 0.6504], ["O", 0.9495, 0.2422, 0.9055], ["O", 0.1641, 0.3066, 0.9601], ["O", 0.7144, 0.0553, 0.8577], ["Ga", 0.4867, 0.6674, 0.9373], ["Ga", 0.4926, 0.3001, 0.8377], ["Ga", 0.3059, 0.7617, 0.8201], ["O", 0.5343, 0.3675, 0.6988], ["O", 0.1705, 0.8068, 0.9619], ["O", 0.8301, 0.0134, 0.6959], ["Ga", 0.6393, 0.4626, 0.9085], ["O", 0.2991, 0.8182, 0.8596], ["Ga", 0.2957, 0.662, 0.8864], ["O", 0.7795, 0.0057, 0.7989], ["O", 0.754, 0.3904, 0.7476], ["O", 0.3616, 0.5277, 0.9041], ["Ga", 0.3639, 0.8879, 0.711], ["Ga", 0.5073, 0.1921, 0.6771], ["O", 0.3495, 0.0013, 0.9154], ["Ga", 0.5008, 0.1684, 0.9378], ["Ta", 0.6834, 0.8892, 0.8375], ["Ga", 0.3635, 0.0439, 0.7805], ["O", 0.012, 0.85, 0.6924], ["O", 0.8937, 0.7905, 0.7524], ["Ga", 0.6731, 0.0236, 0.6758], ["O", 0.6512, 0.1973, 0.9109], ["Ga", 0.5754, 0.5342, 0.7955], ["O", 0.1916, 0.5418, 0.8535], ["O", 0.4086, 0.5547, 0.7083], ["Ga", 0.0286, 0.5361, 0.7893], ["Ga", 0.8111, 0.5926, 0.742], ["O", 0.4785, 0.5029, 0.9633], ["Ga", 0.9902, 0.1993, 0.6852], ["Ga", 0.1526, 0.0813, 0.8254], ["Ga", 0.334, 0.0017, 0.8742], ["Ta", 0.7903, 0.2207, 0.8848], ["Ga", 0.4529, 0.4224, 0.7288], ["O", 0.6619, 0.8108, 0.9617], ["O", 0.5022, 0.5113, 0.6498], ["O", 0.5177, 0.8663, 0.6976], ["Ta", 0.9874, 0.6359, 0.9335], ["O", 0.0054, 0.6392, 0.7592], ["O", 0.4911, 0.1536, 0.8577], ["O", 0.3331, 0.1665, 0.9642], ["O", 0.7178, 0.7179, 0.8089], ["O", 0.4926, 0.0065, 0.9637], ["O", 0.137, 0.1586, 0.7005], ["Ga", 0.95, 0.1874, 0.7932], ["O", 0.6102, 0.5466, 0.7543], ["O", 0.3437, 0.6778, 0.9636], ["O", 0.9802, 0.3382, 0.7071], ["O", 0.5688, 0.1142, 0.7842], ["O", 0.0134, 0.9136, 0.8046], ["O", 0.8409, 0.6696, 0.9635], ["O", 0.8448, 0.1725, 0.6511], ["O", 0.3421, 0.0387, 0.6966], ["O", 0.5029, 0.8378, 0.8092], ["O", 0.6448, 0.8459, 0.7513], ["O", 0.1042, 0.2394, 0.8195], ["Ga", 0.8907, 0.7444, 0.8277], ["O", 0.9354, 0.7172, 0.8658], ["Ga", 0.1583, 0.1494, 0.7419], ["Ga", 0.3484, 0.8572, 0.9406], ["O", 0.5855, 0.4604, 0.8668], ["O", 0.853, 0.8968, 0.8517], ["O", 0.399, 0.9104, 0.7512], ["O", 0.9758, 0.6155, 0.8201], ["O", 0.4588, 0.3097, 0.9174], ["Ga", 0.8462, 0.864, 0.6765], ["Ga", 0.7086, 0.3042, 0.7846], ["Ga", 0.6659, 0.5237, 0.6744], ["O", 0.9, 0.3314, 0.7912], ["O", 0.0095, 0.0052, 0.6498], ["O", 0.8486, 0.5438, 0.701], ["O", 0.3112, 0.3166, 0.7542], ["O", 0.9903, 0.8088, 0.92], ["O", 0.1589, 0.8365, 0.6488], ["Ga", 0.9503, 0.1296, 0.9377], ["O", 0.6332, 0.3975, 0.8071], ["O", 0.4346, 0.7908, 0.9137], ["Ga", 0.8269, 0.8168, 0.9397], ["O", 0.9808, 0.0989, 0.7603], ["Ga", 0.3397, 0.3286, 0.9448], ["Ga", 0.0054, 0.5823, 0.8615], ["Ga", 0.0767, 0.8331, 0.7718], ["O", 0.5224, 0.0302, 0.6505], ["O", 0.1081, 0.6305, 0.9016], ["O", 0.8204, 0.5014, 0.9147], ["O", 0.6556, 0.353, 0.6506]]}, "structure_after_r2scan": {"lattice_angstrom": [[9.228, 5.328, 0.0], [-9.228, 5.328, 0.0], [0.0, 0.0, 44.661]], "sites_fractional": [["Si", 0.003, 0.5081, 0.6141], ["Si", 0.1691, 0.8367, 0.6124], ["Si", 0.0023, 0.0031, 0.6127], ["Si", 0.1684, 0.3369, 0.6149], ["Si", 0.3354, 0.6694, 0.6142], ["Si", 0.3352, 0.1695, 0.6134], ["Si", 0.5013, 0.5033, 0.6124], ["Si", 0.6712, 0.8393, 0.6137], ["Si", 0.5049, 0.0067, 0.614], ["Si", 0.6678, 0.3385, 0.6136], ["Si", 0.8346, 0.6693, 0.6126], ["Si", 0.838, 0.1711, 0.6142], ["C", 0.17, 0.6706, 0.5994], ["C", 0.3363, 0.0034, 0.5997], ["C", 0.1687, 0.1708, 0.6001], ["C", 0.3341, 0.5017, 0.5997], ["C", 0.5024, 0.8374, 0.6005], ["C", 0.5008, 0.336, 0.5993], ["C", 0.6684, 0.6702, 0.5996], ["C", 0.8368, 0.0046, 0.5991], ["C", 0.6713, 0.1726, 0.6], ["C", 0.8348, 0.5029, 0.5995], ["C", 0.0012, 0.8357, 0.599], ["C", 0.0033, 0.3392, 0.601], ["Si", 0.1673, 0.6672, 0.5573], ["Si", 0.334, 0.0004, 0.5573], ["Si", 0.167, 0.1677, 0.5574], ["Si", 0.333, 0.4998, 0.5574], ["Si", 0.5003, 0.834, 0.5577], ["Si", 0.4998, 0.3334, 0.5571], ["Si", 0.6669, 0.6674, 0.5572], ["Si", 0.8338, 0.0008, 0.5572], ["Si", 0.6677, 0.1678, 0.5575], ["Si", 0.8335, 0.5001, 0.5572], ["Si", 0.9998, 0.8334, 0.5569], ["Si", 0.0006, 0.3344, 0.5578], ["C", 0.1667, 0.5, 0.5432], ["C", 0.3333, 0.8333, 0.5432], ["C", 0.1667, 1.0, 0.5432], ["C", 0.3333, 0.3333, 0.5432], ["C", 0.5, 0.6667, 0.5432], ["C", 0.5, 0.1667, 0.5432], ["C", 0.6667, 0.5, 0.5432], ["C", 0.8333, 0.8333, 0.5432], ["C", 0.6667, 1.0, 0.5432], ["C", 0.8333, 0.3333, 0.5432], ["C", 0.0, 0.6667, 0.5432], ["C", 0.0, 0.1667, 0.5432], ["Si", 0.1667, 0.5, 0.5008], ["Si", 0.3333, 0.8333, 0.5008], ["Si", 0.1667, 1.0, 0.5008], ["Si", 0.3333, 0.3333, 0.5008], ["Si", 0.5, 0.6667, 0.5008], ["Si", 0.5, 0.1667, 0.5008], ["Si", 0.6667, 0.5, 0.5008], ["Si", 0.8333, 0.8333, 0.5008], ["Si", 0.6667, 1.0, 0.5008], ["Si", 0.8333, 0.3333, 0.5008], ["Si", 0.0, 0.6667, 0.5008], ["Si", 0.0, 0.1667, 0.5008], ["C", 0.1667, 0.6667, 0.4867], ["C", 0.3333, 0.0, 0.4867], ["C", 0.1667, 0.1667, 0.4867], ["C", 0.3333, 0.5, 0.4867], ["C", 0.5, 0.8333, 0.4867], ["C", 0.5, 0.3333, 0.4867], ["C", 0.6667, 0.6667, 0.4867], ["C", 0.8333, 0.0, 0.4867], ["C", 0.6667, 0.1667, 0.4867], ["C", 0.8333, 0.5, 0.4867], ["C", 0.0, 0.8333, 0.4867], ["C", 0.0, 0.3333, 0.4867], ["Si", 0.1667, 0.6667, 0.4445], ["Si", 0.3333, 0.0, 0.4445], ["Si", 0.1667, 0.1667, 0.4445], ["Si", 0.3333, 0.5, 0.4445], ["Si", 0.5, 0.8333, 0.4445], ["Si", 0.5, 0.3333, 0.4445], ["Si", 0.6667, 0.6667, 0.4445], ["Si", 0.8333, 0.0, 0.4445], ["Si", 0.6667, 0.1667, 0.4445], ["Si", 0.8333, 0.5, 0.4445], ["Si", 0.0, 0.8333, 0.4445], ["Si", 0.0, 0.3333, 0.4445], ["C", 1.0, 0.5, 0.4305], ["C", 0.1667, 0.8333, 0.4305], ["C", 0.0, 0.0, 0.4305], ["C", 0.1667, 0.3333, 0.4305], ["C", 0.3333, 0.6667, 0.4305], ["C", 0.3333, 0.1667, 0.4305], ["C", 0.5, 0.5, 0.4305], ["C", 0.6667, 0.8333, 0.4305], ["C", 0.5, 1.0, 0.4305], ["C", 0.6667, 0.3333, 0.4305], ["C", 0.8333, 0.6667, 0.4305], ["C", 0.8333, 0.1667, 0.4305], ["Si", 1.0, 0.5, 0.3881], ["Si", 0.1667, 0.8333, 0.3881], ["Si", 0.0, 0.0, 0.3881], ["Si", 0.1667, 0.3333, 0.3881], ["Si", 0.3333, 0.6667, 0.3881], ["Si", 0.3333, 0.1667, 0.3881], ["Si", 0.5, 0.5, 0.3881], ["Si", 0.6667, 0.8333, 0.3881], ["Si", 0.5, 1.0, 0.3881], ["Si", 0.6667, 0.3333, 0.3881], ["Si", 0.8333, 0.6667, 0.3881], ["Si", 0.8333, 0.1667, 0.3881], ["C", 0.1667, 0.6667, 0.374], ["C", 0.3333, 0.0, 0.374], ["C", 0.1667, 0.1667, 0.374], ["C", 0.3333, 0.5, 0.374], ["C", 0.5, 0.8333, 0.374], ["C", 0.5, 0.3333, 0.374], ["C", 0.6667, 0.6667, 0.374], ["C", 0.8333, 0.0, 0.374], ["C", 0.6667, 0.1667, 0.374], ["C", 0.8333, 0.5, 0.374], ["C", 0.0, 0.8333, 0.374], ["C", 0.0, 0.3333, 0.374], ["H", 0.1667, 0.6667, 0.35], ["H", 0.3333, 0.0, 0.35], ["H", 0.1667, 0.1667, 0.35], ["H", 0.3333, 0.5, 0.35], ["H", 0.5, 0.8333, 0.35], ["H", 0.5, 0.3333, 0.35], ["H", 0.6667, 0.6667, 0.35], ["H", 0.8333, 0.0, 0.35], ["H", 0.6667, 0.1667, 0.35], ["H", 0.8333, 0.5, 0.35], ["H", 0.0, 0.8333, 0.35], ["H", 0.0, 0.3333, 0.35], ["Si", 0.997, 0.497, 0.0002], ["Si", 0.1664, 0.8273, 0.9993], ["Si", 0.9952, 0.9961, 1.0], ["Si", 0.1628, 0.3256, 0.998], ["Si", 0.3328, 0.6647, 0.0009], ["Si", 0.3307, 0.1644, 1.0], ["Si", 0.4965, 0.4966, 0.0014], ["Si", 0.6646, 0.8298, 1.0], ["Si", 0.5003, 0.9998, 0.0008], ["Si", 0.6612, 0.328, 0.9993], ["Si", 0.8318, 0.6617, 0.001], ["Si", 0.8303, 0.1624, 0.9993], ["C", 0.1653, 0.6629, 0.0143], ["C", 0.3306, 0.9966, 0.0134], ["C", 0.1631, 0.1623, 0.0136], ["C", 0.328, 0.4951, 0.0137], ["C", 0.4997, 0.832, 0.0141], ["C", 0.4968, 0.3307, 0.0146], ["C", 0.6656, 0.6637, 0.014], ["C", 0.8298, 0.9959, 0.0143], ["C", 0.6658, 0.1645, 0.0141], ["C", 0.8299, 0.4952, 0.014], ["C", 0.0002, 0.8305, 0.0132], ["C", 0.9994, 0.3308, 0.0127], ["Si", 0.1664, 0.666, 0.0564], ["Si", 0.3324, 0.9993, 0.0561], ["Si", 0.166, 0.1662, 0.056], ["Si", 0.3313, 0.4984, 0.0562], ["Si", 0.5006, 0.8336, 0.0564], ["Si", 0.4995, 0.3328, 0.0564], ["Si", 0.6667, 0.6662, 0.0564], ["Si", 0.8322, 0.9991, 0.0563], ["Si", 0.6667, 0.1663, 0.0562], ["Si", 0.8322, 0.4987, 0.0562], ["Si", 0.0007, 0.8332, 0.0561], ["Si", 0.0004, 0.333, 0.0557], ["C", 0.1667, 0.5, 0.0703], ["C", 0.3333, 0.8333, 0.0703], ["C", 0.1667, 1.0, 0.0703], ["C", 0.3333, 0.3333, 0.0703], ["C", 0.5, 0.6667, 0.0703], ["C", 0.5, 0.1667, 0.0703], ["C", 0.6667, 0.5, 0.0703], ["C", 0.8333, 0.8333, 0.0703], ["C", 0.6667, 1.0, 0.0703], ["C", 0.8333, 0.3333, 0.0703], ["C", 0.0, 0.6667, 0.0703], ["C", 0.0, 0.1667, 0.0703], ["Si", 0.1667, 0.5, 0.1128], ["Si", 0.3333, 0.8333, 0.1128], ["Si", 0.1667, 1.0, 0.1128], ["Si", 0.3333, 0.3333, 0.1128], ["Si", 0.5, 0.6667, 0.1128], ["Si", 0.5, 0.1667, 0.1128], ["Si", 0.6667, 0.5, 0.1128], ["Si", 0.8333, 0.8333, 0.1128], ["Si", 0.6667, 1.0, 0.1128], ["Si", 0.8333, 0.3333, 0.1128], ["Si", 0.0, 0.6667, 0.1128], ["Si", 0.0, 0.1667, 0.1128], ["C", 0.1667, 0.6667, 0.1269], ["C", 0.3333, 0.0, 0.1269], ["C", 0.1667, 0.1667, 0.1269], ["C", 0.3333, 0.5, 0.1269], ["C", 0.5, 0.8333, 0.1269], ["C", 0.5, 0.3333, 0.1269], ["C", 0.6667, 0.6667, 0.1269], ["C", 0.8333, 0.0, 0.1269], ["C", 0.6667, 0.1667, 0.1269], ["C", 0.8333, 0.5, 0.1269], ["C", 0.0, 0.8333, 0.1269], ["C", 0.0, 0.3333, 0.1269], ["Si", 0.1667, 0.6667, 0.1691], ["Si", 0.3333, 0.0, 0.1691], ["Si", 0.1667, 0.1667, 0.1691], ["Si", 0.3333, 0.5, 0.1691], ["Si", 0.5, 0.8333, 0.1691], ["Si", 0.5, 0.3333, 0.1691], ["Si", 0.6667, 0.6667, 0.1691], ["Si", 0.8333, 0.0, 0.1691], ["Si", 0.6667, 0.1667, 0.1691], ["Si", 0.8333, 0.5, 0.1691], ["Si", 0.0, 0.8333, 0.1691], ["Si", 0.0, 0.3333, 0.1691], ["C", 1.0, 0.5, 0.1831], ["C", 0.1667, 0.8333, 0.1831], ["C", 0.0, 0.0, 0.1831], ["C", 0.1667, 0.3333, 0.1831], ["C", 0.3333, 0.6667, 0.1831], ["C", 0.3333, 0.1667, 0.1831], ["C", 0.5, 0.5, 0.1831], ["C", 0.6667, 0.8333, 0.1831], ["C", 0.5, 1.0, 0.1831], ["C", 0.6667, 0.3333, 0.1831], ["C", 0.8333, 0.6667, 0.1831], ["C", 0.8333, 0.1667, 0.1831], ["Si", 1.0, 0.5, 0.2255], ["Si", 0.1667, 0.8333, 0.2255], ["Si", 0.0, 0.0, 0.2255], ["Si", 0.1667, 0.3333, 0.2255], ["Si", 0.3333, 0.6667, 0.2255], ["Si", 0.3333, 0.1667, 0.2255], ["Si", 0.5, 0.5, 0.2255], ["Si", 0.6667, 0.8333, 0.2255], ["Si", 0.5, 1.0, 0.2255], ["Si", 0.6667, 0.3333, 0.2255], ["Si", 0.8333, 0.6667, 0.2255], ["Si", 0.8333, 0.1667, 0.2255], ["C", 0.1667, 0.6667, 0.2396], ["C", 0.3333, 0.0, 0.2396], ["C", 0.1667, 0.1667, 0.2396], ["C", 0.3333, 0.5, 0.2396], ["C", 0.5, 0.8333, 0.2396], ["C", 0.5, 0.3333, 0.2396], ["C", 0.6667, 0.6667, 0.2396], ["C", 0.8333, 0.0, 0.2396], ["C", 0.6667, 0.1667, 0.2396], ["C", 0.8333, 0.5, 0.2396], ["C", 0.0, 0.8333, 0.2396], ["C", 0.0, 0.3333, 0.2396], ["H", 0.1667, 0.6667, 0.2636], ["H", 0.3333, 0.0, 0.2636], ["H", 0.1667, 0.1667, 0.2636], ["H", 0.3333, 0.5, 0.2636], ["H", 0.5, 0.8333, 0.2636], ["H", 0.5, 0.3333, 0.2636], ["H", 0.6667, 0.6667, 0.2636], ["H", 0.8333, 0.0, 0.2636], ["H", 0.6667, 0.1667, 0.2636], ["H", 0.8333, 0.5, 0.2636], ["H", 0.0, 0.8333, 0.2636], ["H", 0.0, 0.3333, 0.2636], ["O", 0.8319, 0.6678, 0.6501], ["Ta", 0.0356, 0.6846, 0.6791], ["O", 0.8501, 0.3771, 0.8626], ["O", 0.4208, 0.4471, 0.8168], ["O", 0.8342, 0.1589, 0.9634], ["O", 0.6505, 0.6576, 0.9171], ["Ga", 0.5699, 0.7386, 0.7133], ["O", 0.2373, 0.8546, 0.7978], ["O", 0.8754, 0.9737, 0.9109], ["O", 0.976, 0.991, 0.9633], ["Ga", 0.8179, 0.3364, 0.7116], ["O", 0.6476, 0.3179, 0.9636], ["Ga", 0.5632, 0.9305, 0.7728], ["O", 0.2078, 0.0033, 0.7536], ["O", 0.6593, 0.1724, 0.6973], ["Ga", 0.3383, 0.5085, 0.669], ["Ga", 0.1791, 0.0271, 0.6762], ["O", 0.6879, 0.8545, 0.6501], ["Ga", 0.9691, 0.9087, 0.8845], ["Ga", 0.8286, 0.903, 0.765], ["Ga", 0.248, 0.4385, 0.8231], ["O", 0.1855, 0.7203, 0.7038], ["O", 0.3335, 0.1544, 0.8099], ["O", 0.3318, 0.6563, 0.6505], ["O", 0.1578, 0.0162, 0.8652], ["O", 0.0079, 0.5364, 0.6505], ["O", 0.1734, 0.3431, 0.6528], ["O", 0.701, 0.6921, 0.6969], ["O", 0.5793, 0.7468, 0.863], ["Ga", 0.4674, 0.5606, 0.8773], ["O", 0.1992, 0.5662, 0.8045], ["O", 0.9932, 0.515, 0.9635], ["O", 0.3363, 0.1653, 0.6503], ["O", 0.9575, 0.2464, 0.9055], ["O", 0.1616, 0.3031, 0.9601], ["O", 0.7131, 0.0561, 0.8564], ["Ga", 0.4862, 0.6565, 0.9393], ["Ga", 0.4896, 0.3016, 0.837], ["Ga", 0.3117, 0.7626, 0.8198], ["O", 0.5378, 0.364, 0.6986], ["O", 0.1675, 0.8039, 0.9615], ["O", 0.8316, 0.0092, 0.6959], ["Ga", 0.6347, 0.4774, 0.9071], ["O", 0.2995, 0.8221, 0.8583], ["Ga", 0.2736, 0.6767, 0.8849], ["O", 0.7751, 0.0044, 0.7955], ["O", 0.7547, 0.379, 0.7478], ["O", 0.3623, 0.4883, 0.9133], ["Ga", 0.3655, 0.8863, 0.7113], ["Ga", 0.5094, 0.188, 0.6763], ["O", 0.3525, 0.9931, 0.9155], ["Ga", 0.507, 0.1703, 0.9387], ["Ta", 0.6888, 0.8901, 0.837], ["Ga", 0.3627, 0.0365, 0.7803], ["O", 0.0114, 0.8467, 0.6923], ["O", 0.895, 0.7863, 0.7515], ["Ga", 0.6741, 0.0198, 0.6752], ["O", 0.6541, 0.1791, 0.9124], ["Ga", 0.5885, 0.5348, 0.7948], ["O", 0.297, 0.5524, 0.8582], ["O", 0.4073, 0.548, 0.7082], ["Ga", 0.0125, 0.5305, 0.7968], ["Ga", 0.8132, 0.5838, 0.7426], ["O", 0.4823, 0.4998, 0.9648], ["Ga", 0.993, 0.195, 0.6838], ["Ga", 0.15, 0.0754, 0.8258], ["Ga", 0.3345, 0.0073, 0.8751], ["Ta", 0.7912, 0.2116, 0.8856], ["Ga", 0.4561, 0.418, 0.7283], ["O", 0.6594, 0.8134, 0.9626], ["O", 0.5005, 0.5078, 0.6498], ["O", 0.5169, 0.8628, 0.697], ["Ta", 0.9833, 0.645, 0.9356], ["O", 0.9923, 0.6272, 0.7649], ["O", 0.4895, 0.1586, 0.8584], ["O", 0.3361, 0.1726, 0.9633], ["O", 0.7186, 0.7202, 0.8085], ["O", 0.4934, 0.003, 0.9638], ["O", 0.1386, 0.1532, 0.6999], ["Ga", 0.9499, 0.1836, 0.7932], ["O", 0.616, 0.5393, 0.7537], ["O", 0.3464, 0.6803, 0.9641], ["O", 0.9817, 0.3308, 0.7068], ["O", 0.567, 0.1069, 0.7856], ["O", 0.0195, 0.9105, 0.8037], ["O", 0.8451, 0.6699, 0.9635], ["O", 0.8444, 0.1682, 0.651], ["O", 0.3441, 0.0364, 0.6966], ["O", 0.5046, 0.8288, 0.8095], ["O", 0.641, 0.8353, 0.7502], ["O", 0.1058, 0.2371, 0.8196], ["Ga", 0.8899, 0.754, 0.8276], ["O", 0.8829, 0.7162, 0.8675], ["Ga", 0.162, 0.1431, 0.7408], ["Ga", 0.3525, 0.8512, 0.9413], ["O", 0.5609, 0.4599, 0.8667], ["O", 0.8797, 0.9342, 0.8476], ["O", 0.406, 0.9082, 0.7512], ["O", 0.9656, 0.6184, 0.8268], ["O", 0.4743, 0.3075, 0.9178], ["Ga", 0.8461, 0.8596, 0.6757], ["Ga", 0.7068, 0.2954, 0.7849], ["Ga", 0.6639, 0.5196, 0.6734], ["O", 0.8971, 0.3265, 0.7941], ["O", 0.0087, 0.0035, 0.6497], ["O", 0.8537, 0.541, 0.7021], ["O", 0.3151, 0.309, 0.7534], ["O", 0.9889, 0.8149, 0.9194], ["O", 0.16, 0.8372, 0.6492], ["Ga", 0.9602, 0.1401, 0.9391], ["O", 0.6409, 0.3963, 0.8077], ["O", 0.4171, 0.7647, 0.9127], ["Ga", 0.8183, 0.8192, 0.9392], ["O", 0.9871, 0.099, 0.76], ["Ga", 0.3453, 0.3388, 0.9415], ["Ga", 0.9296, 0.5702, 0.8695], ["Ga", 0.0756, 0.828, 0.7717], ["O", 0.5225, 0.0285, 0.6505], ["O", 0.0892, 0.6287, 0.8986], ["O", 0.8208, 0.5133, 0.9109], ["O", 0.6572, 0.3511, 0.6505]]}, "definitions": "The barrier for holes is the channel's valence edge less the insulator's, and that for electrons is the insulator's conduction edge less the channel's. By our own rule, the glass's valence edge passes over one filled level for every 20 anions, which in oxides usually puts it 0.2 to 0.7 eV under the highest, and with nitrogen can put it further. Its conduction edge passes over up to as many empty levels that are spread over fewer than ten atoms.", "run_times": ["r²SCAN and HSE06 on the channel's crystal (8 atoms): 8 s on 16 vCPUs (Intel Xeon).", "melt, quench and vibrations of the glass with PET-MAD, 6 runs (120 atoms): 2,611 to 5,065 s each on 4 vCPUs (AMD EPYC).", "r²SCAN relaxation of the glass in the DFT code, 6 runs (120 atoms): 136 to 478 s each on 16 vCPUs (AMD EPYC, Intel Xeon).", "levels of the glass in the DFT code, once with HSE06 and twice with dielectric-dependent PBE0, 6 runs (120 atoms): 366 to 683 s each on 16 vCPUs (AMD EPYC).", "melt and quench of the insulator on the channel with PET-MAD, 10 runs (289 atoms): 728 to 1,948 s each on 16 vCPUs (AMD EPYC, Intel Xeon).", "r²SCAN relaxation of the stack in the DFT code, 10 runs (385 atoms): 192 to 525 s each on 16 vCPUs (AMD EPYC, Intel Xeon)."]}